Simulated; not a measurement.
{"formula": "Pb3SnTe4", "space_group": "Pm-3m", "property": "dielectric response", "method": {"name": "r²SCAN perturbation theory for the field, and r²SCAN+rVV10 finite displacements for the vibrations, at 0 K", "program": "dft", "known_error": "In our tests against measurements, in r²SCAN, electronic permittivities were typically 5% off (81 crystals)."}, "notes": ["The remaining notes are on the crystal's structure and ground state.", "Without spin–orbit coupling, the gap in r²SCAN+rVV10 of a compound of Pb, Bi or Po can be far wider than the real one, as it is in PbTe and Bi₂Te₃.", "With spin–orbit coupling a gap in r²SCAN+rVV10 is usually too narrow, so it needn't be nearer the real one than the gap without."], "caution": "Some of these results are doubtful; see the notes after them.", "structure": {"cell": {"a": 6.454}, "sites": [["Pb", "3c", 0, 0.5, 0.5], ["Sn", "1a", 0, 0, 0], ["Te", "1b", 0.5, 0.5, 0.5], ["Te", "3d", 0.5, 0, 0]], "relaxed_in": "r²SCAN+rVV10", "starting_structure": "an ordered model of a disordered alloy, made by putting other elements into a structure from the Materials Project or the Crystallography Open Database and relaxing it with the learned potential PET-OMat"}, "values": {"static_permittivity": null, "electronic_permittivity": null, "ionic_permittivity": null, "refractive_index": null, "principal_refractive_indices": null, "birefringence": null, "reflectance_below_the_gap": null, "electronic_polarisability_Å3_per_formula_unit": null, "static_permittivity_tensor": null, "electronic_permittivity_tensor": null, "born_charges_e": null, "infrared_active_frequencies_cm-1": null, "permittivity_that_each_adds": null, "other_optical_frequencies_cm-1": null, "highest_polar_longitudinal_frequency_cm-1": null}, "ground_state": {"method": "r²SCAN+rVV10", "program": "dft", "energy_above_hull_meV_per_atom": 5, "magnetic_order": "none"}, "notes_on_the_results": {"notes": ["The numbers that follow are only as calculated, and are too unsure to count as results. In r²SCAN+rVV10 the least direct gap is only 0.20 eV, which is too small for us to rely on the response to a field.", "Electronic permittivity ε∞, with the ions held: 28.68. Well below the gap and above the vibrations, the mean gives a refractive index of 5.355. The least direct gap is only 0.20 eV in r²SCAN, whose gaps are usually too narrow, and spin–orbit coupling is left out, so the electronic permittivity and the figures that follow from it may be far off.", "Born charges in e, as means over directions: Pb +5.87, Sn +7.17, Te1 −5.89, Te2 −6.30 (principal values −7.10, −5.90 and −5.90).", "The static permittivity is too unsure to count as a result. A vibration at Γ is imaginary, at 46i cm⁻¹, so in r²SCAN+rVV10 the crystal would distort, unless zero-point motion or heat holds it. The ions' response holds only at a minimum. Moving the atoms along the vibration at 46i cm⁻¹ would lower the space group to P4mm, R3m or Amm2, or further, depending on how its components are combined. From the electrons and the real vibrations alone, the static permittivity would be 96.3.", "Optical vibrations at Γ, without the longitudinal shift, in cm⁻¹: 46i* (×3), 26 (×3), 28* (×3), 37* (×3), 58* (×3), 75 (×3), 79* (×3). Those marked * are infrared-active. The lowest optical vibration's kinetic energy is 56% Sn and 42% Te, and the highest one's 87% Te and 12% Pb. With the field that a long polar wave brings, the highest frequency in any direction is 117 cm⁻¹, and that vibration's kinetic energy is 59% Te, 28% Pb and 13% Sn.", "By site, the lowest vibration's kinetic energy is 56% Sn and 40% Te2.", "Spin–orbit coupling closes the gap in r²SCAN+rVV10, so these values, which leave it out, may be far off."]}, "run_times": {"this_property": ["r²SCAN+rVV10 finite-difference Γ-point phonons with their ground state (8 atoms, 128 k-points): 21 s on 16 vCPUs (AMD EPYC).", "r²SCAN DFPT permittivity and Born charges with their ground state (8 atoms, 128 k-points, 686-point k-mesh for the density and further k-points of its own for the field's response): 32 s on 16 vCPUs (AMD EPYC).", "Together these used 14 vCPU-minutes."]}}